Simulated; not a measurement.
{"property": "core-level binding energies and their shifts (XPS)", "surface": "amorphous Al₂O₃ with 7.2 OH per nm²", "species": "MoF6 (molybdenum hexafluoride), adsorbed whole. Its Mo is bonded to 1 O of the surface; 1 of its F is bonded to 1 Al of the surface. It accepts 4 hydrogen bonds. Within the slab 2 Al–O and 3 O–H bonds opened and 2 Al–O and 3 O–H bonds formed.", "structure_from": "r²SCAN+rVV10 in our DFT code relaxed it, after a search with a learned potential. It's the lowest structure found in which the adsorbate stays whole, but the search also met a lower product of a reaction. In that functional it lies at -1.96 eV from the clean slab and the free adsorbate.", "series": ["Core levels after adsorption of compounds of Mo on amorphous Al₂O₃ with 7.2 OH per nm², changing the ligands", "Core levels after adsorption of the compounds MF6 on amorphous Al₂O₃ with 7.2 OH per nm², changing the central atom M", "Core levels after adsorption of MoF6 on hydroxylated amorphous oxides, changing the oxide"], "slab": "The slab was cut from a glass that the learned potential PET-MAD-S 1.6 quenched from the melt, and that r²SCAN+rVV10 relaxed to zero stress. Its lower part is held, and carries three split water molecules. That potential placed the water, and annealed the slab, and r²SCAN+rVV10 then chose among several forms. Here its cell has 36 Al, 61 O, 14 H, Mo and 6 F in all, on 1.11 nm², which makes 0.90 of the added species per nm². This is one patch of 1.1 nm² of one glass, whose sites differ from each other and from other patches'. The clean face is metastable, as a rearranged form of a slab of 111 atoms lies about 1.0 eV lower in r²SCAN+rVV10.", "definition": "A binding energy is the energy that takes one electron out of that atom's core shell, with the other electrons relaxed and the nuclei held, as in the main line of an X-ray photoelectron spectrum (XPS). It counts from the clean face's vacuum level, with the substrate's own lines held where they are on the clean face, as spectra are aligned in practice. A measured spectrum counts from the sample's Fermi level, and so lies several eV lower, so it's the distances between the lines here, the substrate's included, that compare with one. A shift is this line less the other, so that a positive one is a higher binding energy. Its initial-state part is the change in the depth of the shell's Kohn–Sham level without a hole, and its final-state part is the rest, which is negative where the hole is better screened. Satellites, multiplets and vibrations are left out.", "method": "Plane-wave PAW DFT in VASP 6.6.1, in r²SCAN, HSE06 and PBEsol, all on that one structure, with a cutoff of 450 eV, real-space projectors, Gaussian smearing of 0.05 eV, the Γ point, and the Coulomb kernel cut off across the vacuum. The PAW files are Al_GW, O, H, Mo_sv and F. Each energy is the difference of two self-consistent total energies, with and without the hole (ΔSCF). The hole is spherical and has no spin, and the rest of the core is frozen. The runs have no spin. The electron leaves the slab. Our own classical correction turns the thin slab, with a hole in every cell, into a thick solid with one hole. It treats the hole as a charge in a layered dielectric (after Komsa and Pasquarello, Phys. Rev. Lett. 110, 095505, 2013), whose permittivity is the slab's own answer to a field in r²SCAN. With a hole the bands' fillings are held, with few or no empty bands, so VASP's warnings of too few bands and of their order are expected. The energy is minimised until a step gains under 3 meV, or for at most 16 steps (twice, if those still gain over 30), in PBEsol from the ground state's orbitals, and then in each other functional from the last one's. That aims at the state which grows out of the ground state, though where the hole pulls an empty level down, electrons can drift into it. Charges are Bader's, from critic2, and count the hole's own. They're only a rough guide to a shift, since a hole makes its atom's basin swell, and the border between two atoms of one element moves easily. So a species' gain of Bader electrons overstates what the hole draws from the slab, most of all where its atom is bonded to the surface. A bond here is a distance within about 0.4 Å of the sum of two covalent radii.", "scale": "", "known_errors": "Our lab check was on OH, water and small molecules on oxides, half of them on TiO₂. r²SCAN missed 14 measured shifts between two lines of one element in one sample by 0.30 eV on average, or 11% of their mean size (HSE06 by 0.31 eV and PBEsol by 0.29 eV), and by 1.1 at most, and had the right sign in 14 of the 14 of 0.2 eV or more. It missed 4 distances between lines of unlike elements by 0.34 eV on average, or 0.16% (HSE06 by 0.26 eV and PBEsol by 0.53 eV), and by 0.5 at most. That met our own marks. It had no case like this one, with such a species on this sort of substrate, so these values' errors may be larger. A transition metal's own line in a compound is less sure: r²SCAN missed 6 measured shifts of Ti, Cr, Fe and Co between gases by 0.45 eV on average, or 18% (HSE06 by 0.30 eV). The scale of Mo and Al is set in a metallic crystal, and carries over to other materials less well. On such scales r²SCAN's binding energies of gases were off from measurements by -0.1 to +0.1 eV for Sn, -1.2 to -0.3 eV for Ti, -1.1 to -0.3 eV for Cr, +0.3 to +0.4 eV for Fe and +0.2 to +0.9 eV for Co (at most 0.3%), and no other element was tested. A distance between such a line and another element's has that error too, and shifts between like compounds should be surer. On the molecules by which we chose the PAW files, r²SCAN's shifts differed on average from those of all-electron PySCF, whose whole core relaxes, by 0.17 eV for Mo (3%; 4 molecules; 0.04 eV in the final-state part alone), 0.03 eV for F (3%; 8 molecules; 0.01 eV in the final-state part alone), 0.15 eV for Al (6%; 6 molecules; 0.09 eV in the final-state part alone) and 0.03 eV for O (2%; 8 molecules; 0.05 eV in the final-state part alone). In tests on a few insulators and semiconductors, a line moved by 0.03 eV on average and 0.16 at most with the holes twice as far apart, at the same coverage (21 holes, in PBEsol); by 0.03 eV on average and 0.10 at most with a thicker slab (9 holes, in PBEsol); by 0.01 eV on average and 0.08 at most with a finer k-mesh (15 holes, in PBEsol); by 0.03 eV on average and 0.13 at most with a cutoff of 600 eV and exact projectors (9 holes, in r²SCAN). Between our thin slabs of one compound, the distance of the substrate's own lines from each other varies by up to about 0.4 eV (0.7 in SrTiO₃). No shift of a surface species from a free molecule was checked against measurements, and such a one also has the error of the face's vacuum level. The lines are for this coverage, and include the field of the species in the other cells. In three PBEsol tests outside metals, a quarter of the coverage moved a line by 0.14 to 0.37 eV, or 14 to 27% of the species' change to the vacuum level. A line also depends on its structure: bonds 0.02 Å shorter moved one molecule's Hf 4f by 0.22 eV.", "doubts_on_the_structure": ["Its slab is in a rearranged form, 0.1 eV below that of the clean face whose lines are given here, and its energy counts from that lower one."], "not_calculated": "The lines of 2 further sorts of atom in or beside the species.", "substrate": {"about": "Its own lines are of a hole on one atom near the clean slab's middle, which is only 5 Å under its outermost atoms, moved by their initial-state shifts to the mean of that element's atoms there.", "binding_energy_eV": {"Al 2p3/2": {"r²SCAN": 79.2, "HSE06": 79.16, "PBEsol": 78.93}, "O 1s": {"r²SCAN": 536.03, "HSE06": 535.99, "PBEsol": 536.04}}, "standard_deviation_of_those_atoms'_levels_in_r²SCAN_eV": {"Al": 0.38, "O": 0.44}, "electronic_permittivity_in_the_slab's_middle_in_r²SCAN": 2.8, "change_of_the_vacuum_level_from_the_clean_face's_in_r²SCAN_eV": 1.15}, "lines": [{"line": "Mo 3d5/2", "atom": "Mo1", "which_is": "Mo in MoF6, bonded to 6 F, and to O of the surface", "atoms_like_it_with_itself": 1, "bond_lengths_ang": {"F": [1.85, 1.88, 1.89, 1.94, 2.03, 2.1], "surface O": [1.75]}, "height_over_the_clean_face's_outermost_heavy_atom_ang": 0.2, "rerun": "So r²SCAN and HSE06 were run again from r²SCAN's own ground state, which stops sooner, with less of that transfer, and those are the values here. Where a transfer is real, the first value may be the better one. PBEsol's correction for the images takes the new dipole too. At first r²SCAN gave 238.97 eV.", "doubt": "Its energy was slow to settle, probably as electrons drifted into a level that the hole pulls down. So every functional's value may include some or all of that transfer, and a measured line may be split, or lie higher. The functionals differ by over 1 eV, which is far more than usual.", "binding_energy_eV": {"r²SCAN": 239.14, "HSE06": 240.18, "PBEsol": 238.45}, "shifts": [{"from": "free MoF6's Mo bonded to 6 F", "eV": {"r²SCAN": -4.53, "HSE06": -4.65, "PBEsol": -4.46}, "initial-state_part_in_r²SCAN_eV": -2.67, "final-state_part_in_r²SCAN_eV": -1.86}], "in_r²SCAN": {"bader_charge_without_and_with_the_hole_e": [3.08, 2.77], "species'_gain_of_bader_electrons_with_the_hole": 0.66, "correction_for_the_hole's_images_already_included_eV": 2.84}}, {"line": "F 1s", "atom": "F2", "which_is": "F in MoF6, bonded to Mo, and to Al of the surface", "atoms_like_it_with_itself": 1, "bond_lengths_ang": {"Mo": [2.1], "surface Al": [1.89]}, "height_over_the_clean_face's_outermost_heavy_atom_ang": -1.8, "binding_energy_eV": {"r²SCAN": 689.71, "HSE06": 689.64, "PBEsol": 689.66}, "shifts": [{"from": "free MoF6's F bonded to Mo", "eV": {"r²SCAN": -3.43, "HSE06": -3.57, "PBEsol": -3.44}, "initial-state_part_in_r²SCAN_eV": -2.83, "final-state_part_in_r²SCAN_eV": -0.6}], "in_r²SCAN": {"bader_charge_without_and_with_the_hole_e": [-0.78, -0.05], "species'_gain_of_bader_electrons_with_the_hole": 0.15, "correction_for_the_hole's_images_already_included_eV": 2.78}}, {"line": "F 1s", "atom": "F3", "which_is": "F in MoF6, bonded to Mo", "atoms_like_it_with_itself": 5, "bond_lengths_ang": {"Mo": [1.88]}, "height_over_the_clean_face's_outermost_heavy_atom_ang": 1.5, "binding_energy_eV": {"r²SCAN": 689.38, "HSE06": 689.42, "PBEsol": 689.35}, "shifts": [{"from": "free MoF6's F bonded to Mo", "eV": {"r²SCAN": -3.76, "HSE06": -3.79, "PBEsol": -3.75}, "initial-state_part_in_r²SCAN_eV": -2.76, "final-state_part_in_r²SCAN_eV": -1.0}], "in_r²SCAN": {"bader_charge_without_and_with_the_hole_e": [-0.58, 0.04], "species'_gain_of_bader_electrons_with_the_hole": 0.25, "range_of_the_like_atoms'_initial-state_shifts_from_this_one_eV": [-0.31, 0.19], "correction_for_the_hole's_images_already_included_eV": 3.06}}, {"line": "Al 2p3/2", "atom": "Al4", "which_is": "surface Al bonded to 5 O, and to F of the species", "atoms_like_it_with_itself": 1, "bond_lengths_ang": {"O": [1.81, 1.83, 1.91, 1.93, 1.97], "species F": [1.89]}, "height_over_the_clean_face's_outermost_heavy_atom_ang": -3.5, "binding_energy_eV": {"r²SCAN": 78.86, "HSE06": 78.81, "PBEsol": 78.6}, "shifts": [{"from": "the substrate's own line", "eV": {"r²SCAN": -0.34, "HSE06": -0.34, "PBEsol": -0.34}, "initial-state_part_in_r²SCAN_eV": -0.41, "final-state_part_in_r²SCAN_eV": 0.07}], "in_r²SCAN": {"bader_charge_without_and_with_the_hole_e": [2.53, 3.02], "correction_for_the_hole's_images_already_included_eV": 2.62}}, {"line": "O 1s", "atom": "O5", "which_is": "surface O bonded to Al, and to Mo of the species", "atoms_like_it_with_itself": 1, "bond_lengths_ang": {"Al": [1.96], "species Mo": [1.75]}, "height_over_the_clean_face's_outermost_heavy_atom_ang": -0.5, "doubt": "Its energy was slow to settle, probably as electrons drifted into a level that the hole pulls down. So every functional's value may include some or all of that transfer, and a measured line may be split, or lie higher. ", "binding_energy_eV": {"r²SCAN": 536.35, "HSE06": 536.49, "PBEsol": 536.34}, "shifts": [{"from": "the substrate's own line", "eV": {"r²SCAN": 0.32, "HSE06": 0.5, "PBEsol": 0.3}, "initial-state_part_in_r²SCAN_eV": 1.17, "final-state_part_in_r²SCAN_eV": -0.85}], "in_r²SCAN": {"bader_charge_without_and_with_the_hole_e": [-1.01, -0.67], "correction_for_the_hole's_images_already_included_eV": 2.92}}, {"line": "O 1s", "atom": "O6", "which_is": "surface O bonded to H and 2 Al", "atoms_like_it_with_itself": 1, "bond_lengths_ang": {"H": [1.04], "Al": [1.76, 1.78]}, "hydrogen_bonds": ["donated to F, 1.38 Å from the H"], "height_over_the_clean_face's_outermost_heavy_atom_ang": -2.5, "binding_energy_eV": {"r²SCAN": 537.69, "HSE06": 537.66, "PBEsol": 537.61}, "shifts": [{"from": "the substrate's own line", "eV": {"r²SCAN": 1.66, "HSE06": 1.67, "PBEsol": 1.56}, "initial-state_part_in_r²SCAN_eV": 1.11, "final-state_part_in_r²SCAN_eV": 0.55}], "in_r²SCAN": {"bader_charge_without_and_with_the_hole_e": [-1.58, -0.9], "correction_for_the_hole's_images_already_included_eV": 2.68}}, {"line": "O 1s", "atom": "O7", "which_is": "surface O bonded to H and 2 Al", "atoms_like_it_with_itself": 1, "bond_lengths_ang": {"H": [0.97], "Al": [1.86, 1.9]}, "height_over_the_clean_face's_outermost_heavy_atom_ang": -1.6, "binding_energy_eV": {"r²SCAN": 538.34, "HSE06": 538.31, "PBEsol": 538.27}, "shifts": [{"from": "the substrate's own line", "eV": {"r²SCAN": 2.31, "HSE06": 2.32, "PBEsol": 2.23}, "initial-state_part_in_r²SCAN_eV": 1.63, "final-state_part_in_r²SCAN_eV": 0.68}], "in_r²SCAN": {"bader_charge_without_and_with_the_hole_e": [-1.5, null], "correction_for_the_hole's_images_already_included_eV": 2.74}}, {"line": "O 1s", "atom": "O8", "which_is": "surface O bonded to 3 Al", "atoms_like_it_with_itself": 1, "bond_lengths_ang": {"Al": [1.69, 1.83, 1.84]}, "height_over_the_clean_face's_outermost_heavy_atom_ang": -3.1, "binding_energy_eV": {"r²SCAN": 535.82, "HSE06": 535.79, "PBEsol": 535.85}, "shifts": [{"from": "the substrate's own line", "eV": {"r²SCAN": -0.21, "HSE06": -0.2, "PBEsol": -0.19}, "initial-state_part_in_r²SCAN_eV": -0.45, "final-state_part_in_r²SCAN_eV": 0.24}], "in_r²SCAN": {"bader_charge_without_and_with_the_hole_e": [-1.64, -0.93], "correction_for_the_hole's_images_already_included_eV": 2.65}}, {"line": "O 1s", "atom": "O9", "which_is": "surface O bonded to 3 Al", "atoms_like_it_with_itself": 1, "bond_lengths_ang": {"Al": [1.77, 1.85, 2.07]}, "height_over_the_clean_face's_outermost_heavy_atom_ang": -3.8, "binding_energy_eV": {"r²SCAN": 536.28, "HSE06": 536.23, "PBEsol": 536.28}, "shifts": [{"from": "the substrate's own line", "eV": {"r²SCAN": 0.25, "HSE06": 0.24, "PBEsol": 0.24}, "initial-state_part_in_r²SCAN_eV": 0.38, "final-state_part_in_r²SCAN_eV": -0.13}], "in_r²SCAN": {"bader_charge_without_and_with_the_hole_e": [-1.66, -0.94], "correction_for_the_hole's_images_already_included_eV": 2.6}}], "agreement_of_the_functionals": {"shifts_whose_sign_they_agree_on": 9, "shifts_whose_sign_they_disagree_on": 0, "their_mean_span": "0.09 eV, or 5% of the shifts' mean size"}, "clean_face's_top_atoms'_binding_energies_in_r²SCAN_eV": ["O bonded to H and 2 Al, 1.3 Å deep: 537.32", "O bonded to H and 2 Al, 2.4 Å deep: 537.54", "Al bonded to 5 O, 1.4 Å deep: 79.40", "Al bonded to 5 O, 3.2 Å deep: 79.84", "O bonded to H and Al, 0.0 Å deep: 536.31", "O bonded to H and Al, 0.5 Å deep: 537.19", "O bonded to H and 3 Al, 2.9 Å deep: 537.35", "Al bonded to 6 O, 2.8 Å deep: 79.67", "O bonded to 3 Al, 2.8 Å deep: 535.97", "O bonded to 3 Al, 2.8 Å deep: 536.76", "Al bonded to 4 O, 3.0 Å deep: 79.31", "O bonded to 2 Al, 2.5 Å deep: 535.84"], "structure": {"about": "In Å, with z along the outward normal. The atoms with lines are numbered, and the rest of the species and the slab's nearest atoms follow.", "cell_ang": [[10.363, 0.0, 0.0], [-0.074, 10.699, 0.0], [0.0, 0.0, 24.0]], "atoms": ["Mo1 0.00 0.00 0.00", "F2 0.50 -0.12 -2.04", "F3 -0.99 -0.88 1.33", "Al4 -0.44 -0.18 -3.68", "O5 -1.44 0.73 -0.66", "O6 1.88 2.36 -2.67", "O7 -2.71 2.82 -1.78", "O8 -0.99 1.51 -3.26", "O9 -3.59 1.48 -3.98", "F 0.40 0.92 1.55", "F 1.81 -0.55 -0.04", "F -0.28 -1.82 -0.62", "F 0.85 1.76 -0.57", "H -2.07 3.05 -1.09", "H 1.42 2.03 -1.80", "Al -1.31 3.08 -3.81", "Al 1.44 3.99 -3.17", "Al -5.28 1.85 -3.63", "Al 2.57 1.14 -3.76", "H -0.05 -3.30 -1.57", "O 0.10 -1.88 -3.98", "Al -2.48 1.01 -2.30", "Al -3.15 0.36 -5.38", "Al -3.63 4.31 -2.41", "O -1.44 -0.09 -5.31", "O -2.08 -0.69 -2.81", "O 1.38 0.11 -4.40", "H 2.46 -1.57 -1.78", "H -2.23 -2.51 -0.08", "O -2.40 5.38 -1.55", "O -5.18 3.30 -2.59", "O -3.91 0.14 -1.42", "O -4.25 -0.92 -4.98", "O -2.58 4.40 -3.94", "O 3.65 2.16 -4.71", "O 0.18 -3.98 -2.24", "O -0.27 4.17 -2.87"]}, "run_times": ["the ground state of a slab in VASP, in PBEsol and then r²SCAN and then HSE06, with its answer to a field (118 atoms): 424 s on 16 vCPUs (AMD EPYC).", "a core hole of a slab in VASP, in PBEsol and then r²SCAN and then HSE06, 9 runs (118 atoms): 269 to 977 s each on 16 vCPUs (AMD EPYC, Intel Xeon).", "a core hole of a slab in VASP, in r²SCAN and then HSE06 (118 atoms): 684 s on 16 vCPUs (Intel Xeon)."]}